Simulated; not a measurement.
{"formula": "Hf2PtCu3", "space_group": "P4mm", "property": "magnetic ground state among collinear orders", "method": {"name": "r²SCAN", "program": "dft", "known_error": "On metals with no moment on V to Ni or in an f shell in our tests, it told rightly whether a magnet has a net moment or is an antiferromagnet in 4 of 7, gave moments to 7 of 18 that have no magnetic order, and made weak magnets' moments several times too large. Its competing phases and elements may have used any of our builds. Put on one zero, their energies agreed within 0.13 meV per atom in nine of ten, but about one magnetic run in fifty ended in another state."}, "notes": ["The moments are spins alone, and a site's is that within a sphere whose radius is about 0.4 of its atom's shortest bond.", "A label such as Hf1 counts that element's sites, in the structure's order.", "The values with spin–orbit coupling rest on a further run, with no atom moved and the spins started along c. All the others leave it out.", "The polarisation is averaged over about 0.1 eV."], "caution": "Some of these results are doubtful; see the notes after them.", "values": {"magnetic_order": "ferromagnetic", "kind_of_order_is_decided_in_this_method": false, "net_moment_μB_per_formula_unit": 0.22, "magnetisation_T": 0.028, "site_moments_μB": {"Hf1": 0.1}, "spin_polarisation_at_fermi_level_percent": 9, "with_spin_orbit": {"net_spin_moment_μB_per_formula_unit": 0.21}, "without_it_on_the_same_k_points": {"net_spin_moment_μB_per_formula_unit": 0.22}, "list_of_orders": [{"order": "parallel spins", "energy_meV_per_magnetic_atom": -9.1}, {"order": "no moments", "energy_meV_per_magnetic_atom": 0}]}, "structure": {"cell": {"a": 3.355, "c": 8.276}, "sites": [["Hf", "1a", 0, 0, 0], ["Hf", "1b", 0.5, 0.5, 0.4976], ["Pt", "1a", 0, 0, 0.6634], ["Cu", "1a", 0, 0, 0.3198], ["Cu", "1b", 0.5, 0.5, 0.172], ["Cu", "1b", 0.5, 0.5, 0.835]], "relaxed_in": "r²SCAN", "starting_structure": "a calculated one from the Open Quantum Materials Database"}, "ground_state": {"method": "r²SCAN", "program": "dft", "energy_above_hull_meV_per_atom": 68}, "notes_on_the_results": {"notes": ["By their coarse meshes of k-points, the list's energies can be several meV off.", "The magnetic order is undecided, since a rougher run with opposed spins, which are slight within the atomic spheres, ended near or below parallel spins and wasn't followed up. The values are for the lowest of the other states. DFT often gives a metal weak moments that the real one lacks, so this one's may not be real.", "No state is clearly lower than this one, of those found from seven collinear starts. The list's distances and energies, per magnetic atom, are from rougher runs with fewer k-points, on the structure relaxed from parallel spins. With the two compared states relaxed and with the full k-points, the best other state lies 5.5 meV per magnetic atom higher. One rougher run, whose opposed spins are slight within the atomic spheres, ended 0.8 meV per magnetic atom below parallel spins, and isn't counted among the other states. So parallel spins may lead by less or not at all. The atoms that count as magnetic here are half of the Hf."]}}